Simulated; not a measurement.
{"formula": "InAs", "space_group": "F-43m", "property": "surface energy and band edges", "of": {"face": "(1 1 1)", "terminations": ["As, with In at 0.88 Å beneath it as cut", "In, with As at 0.88 Å beneath it as cut"]}, "method": {"name": "r²SCAN+rVV10 on a slab", "program": "dft"}, "notes": ["The cut breaks 6.2 In–As (2.63 Å) bonds per nm², for the two new faces together.", "The slab's two sides differ, so its energy and stress are their means, and any pair of numbers is in the order of the terminations.", "The slab is bare and stoichiometric. A learned potential (PET-OMat) chose its cut."], "caution": "Some of these results are doubtful; see the notes after them.", "values": {"mean_surface_energy_J_per_m2": null, "ionisation_energy_eV": null, "electron_affinity_eV": null}, "structure": {"cell": {"a": 6.083}, "sites": [["In", "4a", 0, 0, 0], ["As", "4c", 0.25, 0.25, 0.25]], "relaxed_in": "r²SCAN+rVV10", "starting_structure": "a measured one from the Crystallography Open Database", "slab": {"atoms": 12, "thickness_A": 21.1, "surface_cell": {"a": 4.3, "b": 4.3, "gamma": 120.0}}}, "measured": ["The measured ionisation energy is 5.42 eV, on the (110) face (quoted by Cipriano et al., Nanoscale, 2020).", "The measured electron affinity is 4.9 eV (quoted by Smołka et al., Materials, 2022).", "A measured value depends on the face, and on how clean and flat the surface was."], "ground_state": {"method": "r²SCAN+rVV10", "program": "dft", "energy_above_hull_meV_per_atom": 0, "magnetic_order": "none"}, "notes_on_the_results": {"notes": ["As cut, the slab seems to have an electric field inside, from a polar cut or from charge that passes between its sides, and it wasn't relaxed. Another termination of this face needn't have one. Such a field tilts a slab's levels, and makes its energy depend on its thickness. So its figures are unreliable, and none is given as a value.", "The remaining notes are on the crystal's structure and ground state.", "In r²SCAN+rVV10, a gap as narrow as this crystal's is often half the real one, or less."], "on_the_method": {"known_error": "None applies, since it gives no value."}}, "run_times": {"this_property": ["The learned potential PET-OMat, first guess at the structure, which DFT may not use (2 atoms): 12 s on 4 vCPUs (AMD EPYC).", "The learned potential PET-OMat, screening and relaxations of candidate slabs, 4 runs (at most 128 atoms): from 22 s (1 face) to 79 s (7 faces) on 16 vCPUs, summing to 2.7 min.", "r²SCAN+rVV10 relaxation in a fixed cell, 4 runs (cell with vacuum): from 63 s (14 atoms, 24 k-points, 4 steps) to 3.4 min (20 atoms, 24 k-points, 5 steps) on 16 vCPUs, summing to 7.7 min.", "r²SCAN+rVV10 single point, 11 runs: from 4 s (2 atoms, 490 k-points) to 59 s (4 atoms, 1,976 k-points) on 4 vCPUs (AMD EPYC), summing to 3.9 min.", "r²SCAN+rVV10 single point, 9 runs: from 14 s (12 atoms, 169 k-points, cell with vacuum) to 20 min (48 atoms, 56 k-points, cell with vacuum) on 16 vCPUs, summing to 29 min.", "r²SCAN+rVV10 single point with band energies, 2 runs (cell with vacuum): 54 s (20 atoms, 35 k-points, bands at 26 k-points) and 1.9 min (28 atoms, 25 k-points, bands at 16 k-points) on 16 vCPUs.", "r²SCAN+rVV10 single point with band energies (2 atoms, 7×7×7 k-mesh, bands at 1 k-point): 2 s on 4 vCPUs (AMD EPYC).", "HSE06 single point with band energies, 2 runs (2 atoms, 7×7×7 k-mesh): 31 s (bands at 1 k-point) and 31 s (bands at 2 k-points) on 16 vCPUs (Intel Xeon).", "HSE06 single point, 2 runs (cell with vacuum): 1.8 min (14 atoms, 12 k-points) and 2.5 min (20 atoms, 9 k-points) on 16 vCPUs (AMD EPYC).", "Together these used 13 vCPU-hours.", "These runs were for 5 cuts of its faces together."]}}